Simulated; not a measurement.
{"formula": "ScZrMn17", "space_group": "P1", "property": "Bader charges", "method": {"name": "r²SCAN, with Bader's analysis of the density", "program": "our DFT code", "known_error": "In our tests on over 100 crystals, our DFT code's and VASP's mean charges of an element differed by 0.01 e in the median, and by about 0.3 e at most, in perchlorates, where our DFT code's match a calculation with all the electrons."}, "notes": ["Sites are numbered by element in the order of the structure's list, and are given only where an element's atoms differ by 0.05 e or more.", "A Bader charge is not an oxidation state: in a salt it's usually smaller, and in an alloy it also counts how the atoms share the space.", "Our own script averages the atoms' charges, and gives any maximum of the density on a bond between two like atoms of a non-metal or metalloid to those atoms.", "Electrons between the atoms, as in an electride, count as an atom's unless the density has a maximum there.", "The remaining notes are on the crystal's structure and ground state.", "A non-collinear magnetic order, of which none was calculated, may be lower.", "r²SCAN can give a metal moments that are too large, or that the real one lacks, and can choose the wrong order.", "r²SCAN's large moments on Mn made several metals' volumes over 5% too large in our tests."], "structure": {"cell": {"a": 6.649, "b": 6.72, "c": 6.742, "alpha": 81.78, "beta": 82.29, "gamma": 83.02}, "sites": [["Sc", "1a", 0, 0, 0], ["Zr", "1a", 0.3297, 0.3428, 0.3216], ["Mn", "1a", 0.0171, 0.509, 0.0087], ["Mn", "1a", 0.0266, 0.0203, 0.4773], ["Mn", "1a", 0.1591, 0.664, 0.6525], ["Mn", "1a", 0.3139, 0.3197, 0.7891], ["Mn", "1a", 0.3258, 0.793, 0.3122], ["Mn", "1a", 0.3564, 0.6741, 0.9579], ["Mn", "1a", 0.3599, 0.9622, 0.6564], ["Mn", "1a", 0.5107, 0.025, 0.0035], ["Mn", "1a", 0.5754, 0.5553, 0.5586], ["Mn", "1a", 0.6479, 0.9646, 0.3582], ["Mn", "1a", 0.6538, 0.3725, 0.9629], ["Mn", "1a", 0.6683, 0.1578, 0.6614], ["Mn", "1a", 0.6765, 0.6648, 0.1442], ["Mn", "1a", 0.7629, 0.7698, 0.7465], ["Mn", "1a", 0.8158, 0.3069, 0.3115], ["Mn", "1a", 0.9475, 0.6556, 0.3717], ["Mn", "1a", 0.9585, 0.3507, 0.6696]], "relaxed_in": "r²SCAN", "starting_structure": "a calculated one from the Alexandria database"}, "values": {"mean_charges_e": {"Sc": 1.57, "Zr": 1.4, "Mn": -0.17}, "charges_of_unlike_sites_e": {"Mn1": -0.17, "Mn2": -0.19, "Mn3": -0.27, "Mn4": -0.24, "Mn5": -0.26, "Mn6": -0.16, "Mn7": -0.16, "Mn8": -0.15, "Mn9": 0.04, "Mn10": -0.14, "Mn11": -0.12, "Mn12": -0.31, "Mn13": -0.32, "Mn14": 0.11, "Mn15": -0.24, "Mn16": -0.21, "Mn17": -0.17}, "mean_basin_volumes_Å3": {"Sc": 12.7, "Zr": 16.8, "Mn": 15.6}}, "ground_state": {"method": "r²SCAN", "program": "our DFT code", "energy_above_hull_meV_per_atom": 69, "magnetic_order": "antiferromagnetic"}, "notes_on_the_results": {"notes": ["The remaining notes are on the crystal's structure and ground state.", "The crystal's relaxation began in space group R3m with 19 atoms in the primitive cell, and didn't keep that symmetry."]}, "run_times": {"this_property": ["Our DFT code, r²SCAN single point with Bader charges (38 atoms, 160 k-points, spin-polarised): 77 min on 16 vCPUs (Intel Xeon)."]}}